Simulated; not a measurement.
{"material": "amorphous Si₇₅C₂₅ at 2.384 g/cm³", "nominal_atomic_percent": {"C": 25.0, "Si": 75.0}, "how_its_cells_were_made": "Learned potentials (NEPs) cooled 6 melts of about 100 atoms (starting temperature 2800 to 3300 K) at 6.7 to 110 K/ps, at the stated density. Of several coolings of each, the amorphous one of lowest energy was annealed by the learned potential PET-MAD. The amorphous ones were 6 from the NEP fitted to PBEsol. VASP, in r²SCAN+rVV10 without spin, then relaxed each glass's atoms at 0 K. Springs hindered gas molecules from forming while it was hot. The density is an input. So fast a quench leaves far more dangling bonds than a real film has, and the composition may really crystallise or unmix.", "cell": "Number 6 of 6. One cell's values scatter about the glass's.", "atoms_in_the_cell": {"C": 25, "Si": 75}, "structure": {"method": "A learned potential's quench, last relaxed in r²SCAN+rVV10 by our DFT code.", "cubic_cell_side_angstrom": 11.879, "positions_angstrom": {"C": [[8.6, 4.61, 0.15], [2.92, 1.18, 0.73], [2.78, 7.43, 7.57], [0.36, 8.81, 1.12], [8.59, 1.89, 6.43], [6.73, 4.74, 10.09], [6.56, 7.21, 0.23], [7.06, 7.48, 9.13], [2.09, 10.45, 11.16], [3.43, 10.71, 5.16], [4.52, 7.81, 4.81], [4.88, 9.2, 10.41], [5.13, 4.58, 1.01], [6.11, 2.1, 11.78], [4.12, 3.12, 10.25], [3.36, 8.16, 0.83], [7.25, 10.57, 9.06], [1.17, 7.34, 10.34], [4.24, 6.24, 10.31], [5.27, 9.15, 7.28], [4.74, 11.86, 10.29], [5.5, 11.81, 7.05], [2.71, 10.56, 8.22], [5.25, 5.82, 7.28], [6.76, 1.96, 8.83]], "Si": [[7.44, 5.29, 4.23], [1.97, 6.28, 6.21], [8.41, 10.06, 10.39], [3.73, 1.74, 2.37], [11.21, 1.26, 3.88], [10.66, 4.9, 9.12], [2.72, 3.66, 9.1], [5.41, 1.44, 5.97], [2.47, 11.23, 0.97], [11.43, 6.27, 5.9], [1.25, 11.83, 8.2], [9.64, 6.18, 0.32], [5.5, 10.58, 11.6], [3.28, 2.66, 5.89], [8.19, 7.33, 7.58], [8.5, 1.93, 9.65], [9.72, 9.59, 4.34], [0.52, 3.34, 3.65], [8.64, 9.62, 2.15], [1.65, 2.2, 7.58], [6.44, 10.27, 6.23], [6.73, 5.3, 0.08], [0.05, 8.4, 9.11], [1.18, 1.84, 0.12], [2.67, 6.91, 2.08], [9.22, 2.36, 4.8], [1.75, 9.06, 7.56], [4.56, 7.55, 6.73], [1.73, 8.66, 11.72], [1.77, 9.74, 5.19], [7.71, 11.02, 0.51], [3.65, 4.71, 7.07], [4.08, 10.63, 6.98], [11.87, 5.85, 10.98], [10.73, 10.22, 10.09], [4.16, 9.77, 1.72], [10.57, 9.66, 0.66], [8.71, 9.65, 6.57], [5.8, 6.05, 9.15], [3.51, 10.48, 9.94], [10.47, 6.9, 7.95], [0.73, 11.69, 10.53], [0.36, 10.65, 1.89], [2.67, 7.61, 4.37], [6.12, 9.12, 8.96], [6.14, 0.16, 8.84], [7.12, 7.73, 2.01], [10.95, 4.03, 5.37], [5.71, 2.84, 1.57], [7.94, 7.74, 10.85], [11.3, 2.37, 1.77], [8.58, 4.24, 10.16], [9.01, 6.46, 2.74], [5.97, 3.05, 10.1], [4.83, 9.65, 4.3], [0.43, 7.43, 2.27], [11.37, 3.15, 7.56], [4.74, 7.68, 11.46], [11.74, 10.82, 4.15], [1.58, 4.12, 11.22], [4.2, 5.26, 2.52], [10.65, 11.07, 7.8], [3.91, 4.62, 11.39], [9.03, 3.1, 1.22], [4.32, 1.49, 11.24], [7.13, 2.71, 7.1], [7.86, 1.39, 0.0], [7.02, 5.23, 6.61], [3.87, 0.55, 4.45], [5.62, 6.74, 3.66], [10.73, 7.49, 3.99], [7.63, 3.17, 3.13], [2.67, 6.64, 9.33], [9.78, 1.39, 7.75], [2.89, 3.5, 3.65]]}}, "density": {"method": "It's an input.", "g_per_cm3": 2.38}, "pressure": {"method": "The static pressure at that density, in r²SCAN+rVV10 by our DFT code.", "known_error": "It was within 1.5 GPa of VASP's in 19 films. It depends on the quench, and isn't a prediction of a deposited film's stress.", "gpa": -4.9}, "thermal_conductivity": {"method": "Calculated by the harmonic theory of Allen and Feldman, in r²SCAN+rVV10 without spin, by our plane-wave PAW DFT code. That relaxed the cell's atoms again at its volume, to 0.003 eV/Å, and found its force constants by perturbation theory, at 500 eV and the k-point (¼, ¼, ¼). They were interpolated to 4×4×4 wavevectors. The long-ranged forces of the Born charges are left out in this cell, where the filled and empty levels at that k-point, which may be a defect's, lie within 0.5 eV, and the levels there are smeared by 0.05 eV. A mode's diffusivity sums its couplings to the others by the heat flux, and we gave that sum's delta function a Gaussian's standard deviation of 1.2 meV, which is four spacings of the lower half of the modes. The modes have Bose–Einstein statistics, and the structure is frozen at every temperature. Anharmonicity, the long free paths of sound waves, any electrons' heat and a film's interfaces are left out.", "known_error": "It failed its check, and can read far too low. For 17 films of silicon nitride, silicon and carbon at room temperature, it gave a median 0.7 of the measured value, and 0.4 to 1.0 for eight in ten. It told them apart no better than one constant does. Hydrogenated silicon came out at a third of the measured value, and a bulk diamond-like carbon at under a tenth. Three carbon films read 0.8 to 1.5 at room temperature, and 0.4 to 0.9 at 100 K.", "cautions": ["Some of these results are doubtful; see the notes after them."], "at_300_k_w_per_m_k": 0.77, "along_x_y_and_z_at_300_k_w_per_m_k": [0.738, 0.785, 0.788], "by_temperature_w_per_m_k": {"100 K": 0.401, "150 K": 0.567, "200 K": 0.668, "250 K": 0.731, "300 K": 0.77, "400 K": 0.816, "500 K": 0.839, "600 K": 0.852}, "notes_on_the_results": {"cautions": ["In this cell, halving or doubling the Gaussian changes the value at 100 K by 17%."]}}, "run_times": ["r²SCAN+rVV10 relaxation, perturbation theory and Allen–Feldman sums in our DFT code (100 atoms): 579 s on 16 vCPUs (AMD EPYC)."]}